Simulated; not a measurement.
{"material": "amorphous SiO₂/largely crystalline HfO₂ with an oxide layer of 50% Ge and 50% Sr", "family": "dipole layers between amorphous silica and largely crystalline hafnia", "design": {"dopant": "Ge", "codopant": "Sr", "share": 50}, "added_cations_1e14_per_cm2": {"Ge": 3.63, "Sr": 3.63}, "method": "Learned potentials made this structure. NEP89 quenched the two films, and PET-MAD relaxed them, and then, with every mass set to 25 u, melted the middle of the stack at 5000 K, held it at 3200 K for 4.5 ps, cooled it to 1400 K in 9 ps and then to 100 K, and relaxed it. r²SCAN at 500 eV (PAW, Γ point, dipole correction) then relaxed it for up to 12 steps, towards 0.12 eV/Å. Atoms tagged 0 stayed where the potentials put them, and those tagged 2 moved as one body. The undoped stacks' and crystalline oxides' values were calculated beforehand in the DFT code, with the same PAW files. A threshold shift is the vacuum step of a blank, which is the same stack with a layer of HfO₂, less this stack's.", "check_against_measurements": "This method missed its check: for six elements, differences between mean shifts were 0.32 V off, where 0.25 was allowed and predicting no change gives 0.44. That supports a large change's direction, and not its size. The other quantities are unchecked. No measured shift was compared for Ge. Measured with Sr alone, in other stacks: the most negative of five caps of unknown dose (Kirsch et al., Applied Physics Letters, 2008), whose shifts were 0.25 to 0.6 V in size (Sivasubramani et al., VLSI Symposium 2007).", "limits": "There is no silicon channel, gate metal or fixed charge, and the layer was put at the interface by hand. The potentials have no explicit long-range electrostatics. PET-MAD's energies favour large dipoles more than r²SCAN's do, so it probably exaggerates differences between layers. The slab's free faces can set its gap. The melt's height is fixed by an assumed volume for each oxide, which the added thickness mostly repeats.", "note": "This is one small glass. Its step scatters from glass to glass by 0.6 to 1.2 V, depending on the layer, so only the mean of many is a prediction. A state's shares are as the DFT code divides it among the atoms, and another division would give other shares.", "zero_of_the_shifts": "The blank only adds HfO₂ to HfO₂, which should shift nothing, yet its vacuum step lies 0.26 ± 0.05 V from that of the stack with no layer, for an unknown cause. So the zero of these shifts is unsure by about that much, and those from the blank were mostly more negative than the measured ones.", "threshold_shift_of_all_cells_V": {"mean": -0.64, "standard_error": 0.074, "cells": 128, "mean_from_the_stack_with_no_layer": -0.375}, "r2SCAN": {"vacuum_step_hafnia_less_silica_eV": -0.64, "slab_gap_eV": 3.611, "highest_filled_state_shares": {"O": 0.95, "Si": 0.0, "Hf": 0.03, "Ge": 0.0, "Sr": 0.01}, "lowest_empty_state_shares": {"O": 0.58, "Si": 0.04, "Hf": 0.17, "Ge": 0.19, "Sr": 0.02}, "threshold_shift_V": -1.284, "largest_force_left_eV_per_angstrom": 0.045, "dopants": {"Ge": {"effective_coordination_number": 4.42, "oxygen_bond_angstrom": 1.798, "share_of_its_oxygens_on_Si": 0.31, "share_of_its_oxygens_on_Hf": 0.62}, "Sr": {"effective_coordination_number": 6.0, "oxygen_bond_angstrom": 2.544, "share_of_its_oxygens_on_Si": 0.35, "share_of_its_oxygens_on_Hf": 0.7}}, "Si_O_Si_bridges": 44, "oxygens_on_one_Si": 8, "O_O_bonds": 0}, "structure_from_the_learned_potentials": {"cell_angstrom": [10.5, 10.5, 29.0], "elements": "O O O O O Si O Si O O O O Si O Si O Si O Si O O O O Si O Si Si Si O Si O O O Si O Si Si O Si Si O O Si O O Si O Si O O O O O O O Si Si O O O O Si O O O O O O Si O O Si O O O O Hf O Hf Hf Hf Hf O O O O O O O Hf O O O O O O Hf O Hf Hf O O O O O O Hf O O O O Hf O Hf O O O Hf O Hf O O O O Hf O O O O O Hf Hf Hf O O Hf Hf O O Hf O Hf Hf Hf O O Ge O Sr Ge O O O O Sr O Ge O Ge O Sr O O Sr", "tags": "11101000101010011001111111101001000111111101001000110011101000000100001011211122222121222121112122121111212211212121222222112212221211111211211211111111111111111111", "positions_angstrom": [[3.872, 1.969, 10.23], [2.49, 7.809, 10.006], [5.718, 4.893, 11.437], [7.817, 4.798, 8.025], [0.16, 4.077, 12.199], [1.522, 1.25, 6.274], [5.402, 3.393, 7.768], [4.64, 0.647, 6.405], [6.342, 9.503, 13.012], [2.52, 8.545, 5.454], [3.86, 4.799, 9.733], [1.077, 5.396, 6.754], [4.424, 0.596, 9.511], [9.558, 6.74, 7.986], [8.636, 4.002, 6.868], [9.351, 1.065, 9.243], [2.799, 7.818, 11.593], [3.071, 0.876, 6.16], [10.462, 2.067, 8.627], [3.587, 6.418, 11.854], [9.875, 6.583, 12.57], [7.465, 6.418, 9.968], [5.545, 0.075, 10.576], [9.702, 5.283, 11.669], [9.676, 1.744, 11.775], [0.45, 7.274, 13.617], [6.551, 0.143, 11.846], [1.106, 8.886, 6.171], [8.156, 4.812, 11.988], [4.436, 5.568, 5.773], [0.708, 10.421, 5.711], [0.622, 2.914, 9.84], [4.964, 9.688, 5.771], [10.241, 6.297, 6.566], [1.336, 2.779, 5.668], [6.394, 7.99, 13.657], [4.123, 5.022, 11.29], [7.988, 10.388, 11.205], [3.343, 2.232, 11.754], [9.44, 0.374, 10.72], [1.494, 7.887, 12.523], [9.761, 5.35, 10.058], [2.011, 4.146, 6.301], [0.12, 9.916, 10.999], [1.316, 8.785, 7.798], [4.153, 4.334, 8.252], [3.454, 3.805, 12.09], [5.995, 3.208, 6.243], [0.04, 7.7, 5.788], [4.352, 5.691, 7.393], [1.107, 6.172, 14.549], [4.89, 7.867, 14.254], [7.597, 3.036, 6.138], [9.241, 5.176, 5.899], [3.107, 10.177, 9.38], [0.463, 2.69, 11.411], [6.998, 5.836, 11.42], [9.753, 3.099, 7.609], [6.758, 7.052, 12.415], [5.626, 4.54, 5.378], [3.855, 8.33, 7.693], [4.02, 8.399, 6.063], [4.667, 7.1, 5.327], [5.421, 1.825, 5.639], [1.115, 1.322, 7.819], [6.548, 1.52, 12.772], [2.792, 3.655, 7.654], [5.012, 0.698, 7.989], [2.661, 8.774, 8.715], [3.067, 4.83, 5.259], [1.753, 1.908, 11.955], [8.626, 5.834, 8.954], [2.46, 9.35, 14.644], [7.847, 3.896, 18.728], [2.31, 1.895, 23.74], [5.079, 3.843, 17.586], [2.563, 0.084, 16.26], [2.964, 1.988, 16.945], [7.56, 8.292, 23.313], [2.309, 5.706, 22.218], [0.56, 8.294, 23.316], [0.56, 3.042, 23.315], [7.56, 6.819, 21.925], [6.3, 0.397, 19.997], [0.559, 9.544, 21.731], [0.247, 2.398, 18.752], [0.561, 1.571, 21.925], [5.811, 7.147, 23.739], [0.56, 4.294, 21.733], [4.147, 4.455, 19.525], [9.308, 9.586, 23.686], [7.395, 7.804, 19.25], [2.36, 5.683, 20.045], [0.716, 0.251, 17.298], [9.309, 1.895, 23.739], [0.265, 4.84, 17.797], [4.061, 8.292, 23.316], [7.559, 1.57, 21.925], [7.274, 2.281, 19.841], [5.809, 5.706, 22.217], [9.014, 0.82, 20.12], [4.641, 0.159, 14.955], [5.746, 5.69, 20.091], [7.947, 9.86, 17.344], [2.31, 7.146, 23.741], [9.89, 9.222, 18.855], [5.809, 0.457, 22.215], [9.31, 7.145, 23.741], [5.489, 2.961, 20.027], [3.502, 9.747, 17.693], [4.058, 4.292, 21.734], [0.392, 0.451, 19.325], [7.559, 9.543, 21.729], [9.919, 8.999, 16.587], [4.058, 9.542, 21.732], [7.087, 1.722, 17.83], [2.307, 9.587, 23.689], [2.309, 0.457, 22.216], [0.56, 6.82, 21.926], [9.31, 0.458, 22.214], [5.81, 1.896, 23.74], [5.809, 4.338, 23.691], [9.104, 0.068, 15.304], [9.459, 5.536, 20.136], [7.56, 3.042, 23.316], [4.06, 1.57, 21.926], [1.552, 3.963, 15.762], [4.059, 6.819, 21.929], [7.558, 4.293, 21.732], [2.307, 4.337, 23.692], [7.621, 5.888, 19.384], [9.31, 5.706, 22.216], [7.866, 9.618, 19.395], [9.013, 2.539, 16.312], [9.384, 6.988, 16.588], [0.538, 2.463, 16.619], [3.504, 3.76, 16.235], [9.309, 4.336, 23.689], [2.164, 0.185, 20.084], [7.011, 3.663, 16.915], [5.81, 9.588, 23.688], [0.805, 4.261, 19.582], [1.212, 6.05, 16.537], [4.06, 3.042, 23.317], [10.294, 8.449, 14.499], [1.194, 8.011, 17.056], [3.994, 9.329, 13.858], [4.032, 1.302, 12.854], [8.458, 2.904, 13.745], [7.981, 0.913, 16.386], [2.613, 3.239, 19.405], [1.17, 1.367, 15.117], [6.999, 5.827, 17.358], [4.7, 3.224, 14.72], [4.127, 1.138, 19.057], [3.062, 5.554, 17.198], [7.902, 6.371, 15.937], [7.783, 4.761, 15.231], [5.296, 1.658, 14.162], [7.384, 7.685, 14.89], [0.636, 10.393, 13.307], [3.679, 9.098, 12.116], [6.768, 1.886, 15.354], [2.549, 8.185, 19.214]]}, "structure_after_r2SCAN": {"cell_angstrom": [10.5, 10.5, 29.0], "elements": "O O O O O Si O Si O O O O Si O Si O Si O Si O O O O Si O Si Si Si O Si O O O Si O Si Si O Si Si O O Si O O Si O Si O O O O O O O Si Si O O O O Si O O O O O O Si O O Si O O O O Hf O Hf Hf Hf Hf O O O O O O O Hf O O O O O O Hf O Hf Hf O O O O O O Hf O O O O Hf O Hf O O O Hf O Hf O O O O Hf O O O O O Hf Hf Hf O O Hf Hf O O Hf O Hf Hf Hf O O Ge O Sr Ge O O O O Sr O Ge O Ge O Sr O O Sr", "tags": "11101000101010011001111111101001000111111101001000110011101000000100001011211122222121222121112122121111212211212121222222112212221211111211211211111111111111111111", "positions_angstrom": [[3.973, 1.913, 10.25], [2.541, 7.737, 9.947], [5.74, 4.732, 11.361], [7.817, 4.798, 8.025], [0.179, 3.925, 12.179], [1.522, 1.25, 6.274], [5.402, 3.393, 7.768], [4.64, 0.647, 6.405], [6.451, 9.278, 12.915], [2.52, 8.545, 5.454], [3.823, 4.75, 9.732], [1.077, 5.396, 6.754], [4.465, 0.536, 9.517], [9.558, 6.74, 7.986], [8.636, 4.002, 6.868], [9.357, 1.042, 9.211], [2.839, 7.704, 11.531], [3.071, 0.876, 6.16], [10.462, 2.067, 8.627], [3.647, 6.328, 11.829], [9.892, 6.392, 12.564], [7.476, 6.368, 9.992], [5.595, -0.078, 10.519], [9.726, 5.125, 11.621], [9.752, 1.564, 11.741], [0.537, 7.064, 13.542], [6.637, -0.061, 11.767], [1.106, 8.886, 6.171], [8.189, 4.606, 11.89], [4.436, 5.568, 5.773], [0.708, 10.421, 5.711], [0.646, 2.866, 9.845], [4.964, 9.688, 5.771], [10.241, 6.297, 6.566], [1.336, 2.779, 5.668], [6.472, 7.805, 13.652], [4.145, 4.916, 11.284], [8.064, 10.203, 11.094], [3.402, 2.14, 11.765], [9.502, 0.244, 10.63], [1.498, 7.731, 12.406], [9.781, 5.29, 10.016], [2.011, 4.146, 6.301], [0.205, 9.797, 10.845], [1.316, 8.785, 7.798], [4.153, 4.334, 8.252], [3.458, 3.719, 12.095], [5.995, 3.208, 6.243], [0.04, 7.7, 5.788], [4.352, 5.691, 7.393], [1.272, 5.962, 14.407], [4.957, 7.688, 14.208], [7.597, 3.036, 6.138], [9.241, 5.176, 5.899], [3.113, 10.164, 9.391], [0.52, 2.545, 11.402], [7.03, 5.66, 11.399], [9.753, 3.099, 7.609], [6.823, 6.796, 12.473], [5.626, 4.54, 5.378], [3.855, 8.33, 7.693], [4.02, 8.399, 6.063], [4.667, 7.1, 5.327], [5.421, 1.825, 5.639], [1.115, 1.322, 7.819], [6.639, 1.306, 12.691], [2.792, 3.655, 7.654], [5.012, 0.698, 7.989], [2.661, 8.774, 8.715], [3.067, 4.83, 5.259], [1.818, 1.768, 11.912], [8.626, 5.834, 8.954], [2.514, 9.15, 14.55], [7.999, 3.602, 18.637], [2.508, 1.537, 23.63], [5.209, 3.567, 17.51], [2.658, -0.128, 16.166], [3.089, 1.754, 16.829], [7.757, 7.934, 23.203], [2.506, 5.348, 22.108], [0.757, 7.936, 23.206], [0.758, 2.684, 23.205], [7.758, 6.461, 21.815], [6.484, 0.069, 19.887], [0.756, 9.186, 21.621], [0.412, 2.102, 18.692], [0.758, 1.213, 21.816], [6.008, 6.79, 23.629], [0.758, 3.936, 21.623], [4.346, 4.119, 19.453], [9.505, 9.228, 23.576], [7.517, 7.49, 19.114], [2.55, 5.361, 19.934], [0.831, -0.02, 17.198], [9.506, 1.537, 23.629], [0.47, 4.482, 17.649], [4.258, 7.934, 23.206], [7.756, 1.212, 21.815], [7.463, 1.967, 19.749], [6.006, 5.348, 22.107], [9.197, 0.503, 20.014], [4.749, -0.053, 14.852], [5.94, 5.359, 19.998], [8.118, 9.601, 17.272], [2.507, 6.788, 23.632], [10.053, 8.9, 18.77], [6.006, 0.099, 22.105], [9.507, 6.788, 23.631], [5.678, 2.625, 19.926], [3.647, 9.489, 17.537], [4.255, 3.934, 21.624], [0.57, 0.137, 19.225], [7.756, 9.185, 21.619], [10.04, 8.727, 16.511], [4.255, 9.184, 21.622], [7.218, 1.452, 17.727], [2.504, 9.229, 23.58], [2.506, 0.099, 22.106], [0.757, 6.462, 21.816], [9.507, 0.1, 22.104], [6.007, 1.538, 23.63], [6.006, 3.98, 23.582], [9.198, -0.196, 15.19], [9.665, 5.212, 20.016], [7.757, 2.684, 23.206], [4.257, 1.212, 21.816], [1.715, 3.714, 15.593], [4.257, 6.461, 21.819], [7.755, 3.935, 21.622], [2.504, 3.979, 23.582], [7.804, 5.584, 19.302], [9.507, 5.349, 22.106], [8.044, 9.283, 19.313], [9.147, 2.291, 16.224], [9.504, 6.701, 16.491], [0.678, 2.269, 16.552], [3.645, 3.54, 16.132], [9.506, 3.978, 23.579], [2.353, -0.144, 19.961], [7.135, 3.394, 16.833], [6.007, 9.23, 23.579], [0.99, 3.965, 19.473], [1.349, 5.784, 16.395], [4.257, 2.684, 23.207], [10.397, 8.217, 14.448], [1.322, 7.725, 16.96], [4.057, 9.133, 13.798], [4.101, 1.203, 12.836], [8.555, 2.697, 13.692], [8.121, 0.653, 16.298], [2.801, 2.932, 19.272], [1.237, 1.15, 15.031], [7.137, 5.537, 17.288], [4.898, 3.048, 14.654], [4.313, 0.829, 18.933], [3.207, 5.354, 17.014], [7.996, 6.123, 15.861], [7.875, 4.527, 15.124], [5.421, 1.455, 14.095], [7.444, 7.497, 14.903], [0.645, 10.191, 13.245], [3.725, 8.97, 12.061], [6.893, 1.622, 15.269], [2.794, 7.862, 19.058]]}, "run_times": ["melt and quench of 2 cells with the learned potential PET-MAD, 64 runs (164 atoms): 3,518 to 6,139 s each on 4 vCPUs (AMD EPYC).", "r²SCAN relaxation, 128 runs (164 atoms): 112 to 991 s each on 16 vCPUs (AMD EPYC, Intel Xeon).", "HSE06 single point, 4 runs (164 atoms): 433 to 729 s each on 16 vCPUs (AMD EPYC, Intel Xeon)."]}